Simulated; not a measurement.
{"formula": "CeY2N3", "space_group": "P-3m1", "property": "Bader charges", "method": {"name": "r²SCAN, with Bader's analysis of the density", "program": "our DFT code", "known_error": "In our tests on over 100 crystals, our DFT code's and VASP's mean charges of an element differed by 0.01 e in the median, and by about 0.3 e at most, in perchlorates, where our DFT code's match a calculation with all the electrons."}, "notes": ["Sites are numbered by element in the order of the structure's list, and are given only where an element's atoms differ by 0.05 e or more.", "A Bader charge is not an oxidation state: in a salt it's usually smaller, and in an alloy it also counts how the atoms share the space.", "Our own script averages the atoms' charges, and gives any maximum of the density on a bond between two like atoms of a non-metal or metalloid to those atoms.", "Electrons between the atoms, as in an electride, count as an atom's unless the density has a maximum there.", "The remaining notes are on the crystal's structure and ground state.", "r²SCAN leaves the 4f electron of trivalent Ce at the Fermi level, which can make an insulator a metal. A partly filled 4f shell has several states in r²SCAN, and a calculation can end in one that is up to 0.1 eV per atom above the lowest.", "r²SCAN can give a metal moments that are too large, or that the real one lacks, and can choose the wrong order."], "caution": "The crystal's structure or ground state is in some doubt; see the notes after the results.", "values": {"mean_charges_e": {"Ce": 1.81, "Y": 1.94, "N": -1.89}, "charges_of_unlike_sites_e": {"N1": -1.99, "N2": -1.85}, "mean_basin_volumes_Å3": {"Ce": 17.4, "Y": 13.3, "N": 15.8}}, "structure": {"cell": {"a": 3.5, "c": 8.603}, "sites": [["Ce", "1a", 0, 0, 0], ["Y", "2d", "1/3", "2/3", 0.3385], ["N", "1b", 0, 0, 0.5], ["N", "2d", "1/3", "2/3", 0.8292]], "relaxed_in": "r²SCAN", "starting_structure": "a calculated one from the Alexandria database"}, "ground_state": {"method": "r²SCAN", "program": "our DFT code", "energy_above_hull_meV_per_atom": 12, "magnetic_order": "ferromagnetic", "kind_of_order_is_decided_in_this_method": false}, "notes_on_the_results": {"notes": ["The remaining notes are on the crystal's structure and ground state.", "The magnetic order is undecided, since the lowest states are too close to rank with confidence."]}, "run_times": {"this_property": ["Our DFT code, r²SCAN single point with Bader charges (6 atoms, 1,152 k-points, spin-polarised): 64 s on 4 vCPUs (Intel Xeon)."]}}